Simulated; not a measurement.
{"formula": "Ti3Nb2Ga", "space_group": "P-3m1", "property": "orbital make-up of the electronic states", "method": {"name": "r²SCAN, with Löwdin's projections of the states", "program": "our DFT code", "known_error": "In our tests on 61 crystals, our DFT code and VASP agreed within 0.05 eV on a centre and 1 point on a share nine times in ten, but another choice of orbitals often changes a share by 10 to 60% of itself, and typically moves a centre by 0.1 eV, or by 0.3 for an early metal's d and 0.7 for a metal's p."}, "notes": ["Our DFT code projects the states on free atoms' orbitals, made orthogonal by Löwdin's method, and our own script averages over energy, so counts and shares are approximate.", "A shell's centre is the mean energy of the middle 80% of its filled states, over all its element's atoms, and its marks are the means around their 10% and 90% points. Its count includes its share of the bonds, so a formally empty shell has one too.", "Energies are from the Fermi level, and states are counted down to −17 eV. A shell may have gaps between its marks, so its centre is a mean and needn't be a level. Weight in a distant band can pull a mark far out, and the centre too.", "Densities of states are of both spins, and are converged to about 5%, except beside narrow peaks and in dips. Those at the Fermi level are averaged over about 0.1 eV, so beside a steep edge they take in its tail.", "The rest of the states lies in shells that aren't named, such as most elements' outer s, or in no orbital, as between the atoms. Most metals' empty p shells aren't projected on, so their neighbours' counts and shares take in part of that weight."], "caution": "The crystal's structure or ground state is in some doubt; see the notes after the results.", "values": {"filled_shells": {"Ti 3d": {"electrons_per_atom": 2.8, "centre_eV": -1.24, "lower_mark_eV": -2.9, "upper_mark_eV": -0.3}, "Nb 4d": {"electrons_per_atom": 4.5, "centre_eV": -1.42, "lower_mark_eV": -3.1, "upper_mark_eV": -0.4}, "Ga 4s": {"electrons_per_atom": 1.2, "centre_eV": -6.8, "lower_mark_eV": -7.6, "upper_mark_eV": -3.8}, "Ga 4p": {"electrons_per_atom": 2.6, "centre_eV": -2.39, "lower_mark_eV": -4.1, "upper_mark_eV": -0.5}}, "states_at_the_fermi_level_per_eV_per_atom": 0.58, "mean_states_per_eV_per_atom_in_ranges_from_the_fermi_level": {"−1.5 to 0 eV": 1.37, "−0.3 to 0 eV": 0.84, "0 to 0.3 eV": 0.77, "0 to 1.5 eV": 0.71}, "shares_at_the_fermi_level_percent": {"Ti 3d": 58, "Nb 4d": 27, "Ga 4p": 5, "the rest": 9}, "states_at_the_fermi_level_per_eV_per_atom_of_its_element": {"Ti 3d": 0.68, "Nb 4d": 0.48, "Ga 4s": 0.015, "Ga 4p": 0.17}}, "structure": {"cell": {"a": 4.579, "c": 5.586}, "sites": [["Ti", "1a", 0, 0, 0], ["Ti", "2d", "1/3", "2/3", 0.3082], ["Nb", "2d", "1/3", "2/3", 0.8117], ["Ga", "1b", 0, 0, 0.5]], "relaxed_in": "r²SCAN", "starting_structure": "a calculated one from the Alexandria database"}, "ground_state": {"method": "r²SCAN", "program": "our DFT code", "energy_above_hull_meV_per_atom": 84, "magnetic_order": "antiferromagnetic"}, "notes_on_the_results": {"notes": ["Within 1.5 eV of the Fermi level the density of states, per eV and atom and averaged over about 0.1 eV, is highest (1.91) at −0.50 eV. It stays above half of that from −1.33 to −0.18 eV. Within 1.5 eV of the Fermi level it is lowest (0.33) at +1.10 eV.", "The remaining notes are on the crystal's structure and ground state.", "Only some starts reach its moments, and DFT often gives such a metal moments that the real one lacks, so this one's may not be real."]}, "run_times": {"this_property": ["Our DFT code, r²SCAN single point with density of states (12 atoms, 324 k-points, 1,734-point k-mesh for the density of states, spin-polarised): 63 s on 16 vCPUs (Intel Xeon)."]}}